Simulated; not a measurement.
{"formula": "C16H12O11U", "space_group": "P-1", "property": "magnetic ground state among collinear orders", "method": {"name": "r²SCAN+rVV10", "program": "dft", "known_error": "On compounds of Ce, Yb and the actinides in our tests, it told rightly whether a magnet has a net moment or is an antiferromagnet in 29 of 41, and gave moments to 30 of 43 that have no magnetic order. Its competing phases and elements may have used any of our builds. Put on one zero, their energies agreed within 0.13 meV per atom in nine of ten, but about one magnetic run in fifty ended in another state."}, "notes": ["The values leave out spin–orbit coupling.", "In a crystal of molecules, the gap in r²SCAN+rVV10 was typically 35 to 45% narrower than by G₀W₀ in our tests.", "With spin–orbit coupling a gap in r²SCAN+rVV10 is usually too narrow, so it needn't be nearer the real one than the gap without."], "caution": "Some of these results are doubtful; see the notes after them.", "values": {"magnetic_order": "none", "kind_of_order_is_decided_in_this_method": true, "net_moment_μB_per_formula_unit": 0.0}, "structure": {"cell": {"a": 6.557, "b": 10.442, "c": 13.056, "alpha": 84.92, "beta": 82.57, "gamma": 71.11}, "sites": [["U", "2i", 0.0847, 0.3135, 0.3422], ["H", "2i", 0.164, 0.5752, 0.8429], ["H", "2i", 0.0902, 0.348, 0.8151], ["H", "2i", -0.072, 0.6509, 0.894], ["H", "2i", 0.1921, 0.0876, 0.1109], ["H", "2i", 0.2214, 0.0709, 0.5733], ["H", "2i", 0.288, 0.92, 0.8882], ["H", "2i", 0.3039, 0.8722, 0.1425], ["H", "2i", 0.3082, 0.877, 0.7029], ["H", "2i", 0.3138, 0.8516, 0.4719], ["H", "2i", 0.3878, 0.6099, 0.9817], ["H", "2i", 0.4471, 0.603, 0.4728], ["H", "2i", 0.4835, 0.5131, 0.6931], ["C", "2i", 0.0959, 0.3376, 0.6096], ["C", "2i", 0.1382, 0.2452, 0.7901], ["C", "2i", 0.1491, 0.2212, 0.6863], ["C", "2i", 0.1856, 0.1671, 0.9714], ["C", "2i", 0.1898, 0.1367, 0.8626], ["C", "2i", 0.2118, 0.0882, 0.6547], ["C", "2i", 0.2283, 0.0275, 0.3124], ["C", "2i", 0.2488, 0.0039, 0.8313], ["C", "2i", 0.26, 0.9801, 0.7272], ["C", "2i", 0.3036, 0.8784, 0.3074], ["C", "2i", 0.3363, 0.8146, 0.2149], ["C", "2i", 0.3429, 0.8008, 0.4001], ["C", "2i", 0.4151, 0.6734, 0.2155], ["C", "2i", 0.4186, 0.6607, 0.4002], ["C", "2i", 0.455, 0.6014, 0.1194], ["C", "2i", 0.4578, 0.5964, 0.3079], ["O", "2i", 0.0111, 0.6069, 0.8303], ["O", "2i", 0.0283, 0.4557, 0.6425], ["O", "2i", 0.1218, 0.3147, 0.5149], ["O", "2i", 0.177, 0.28, -0.0041], ["O", "2i", 0.1862, 0.689, 0.628], ["O", "2i", 0.1836, 0.1079, 0.233], ["O", "2i", 0.1941, 0.0635, 0.038], ["O", "2i", 0.2073, 0.0781, 0.3992], ["O", "2i", 0.355, 0.3136, 0.3064], ["O", "2i", 0.3515, 0.6695, 0.0426], ["O", "2i", 0.4235, 0.5175, 0.8867]], "relaxed_in": "r²SCAN+rVV10", "starting_structure": "a measured one from the Crystallography Open Database"}, "ground_state": {"method": "r²SCAN+rVV10", "program": "dft", "energy_above_hull_meV_per_atom": 148}, "notes_on_the_results": {"notes": ["Its volume ends 6% smaller than in the measured structure from which it began. The calculation leaves out thermal and zero-point expansion.", "No moments survive from a start with parallel spins.", "The ground state's band edges weren't searched for again with spin–orbit coupling, so its gap with that may be too wide."]}}